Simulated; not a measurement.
{"formula": "La3CoIn", "space_group": "P1", "property": "relaxed structure and formation energy", "method": {"name": "r²SCAN", "program": "dft", "known_error": "On alloys and other crystals with few anions or none in our tests, it missed measured formation enthalpies by 0.05 eV per atom and volumes by 1.5% on average. Its competing phases and elements may have used any of our builds. Put on one zero, their energies agreed within 0.13 meV per atom in nine of ten, but about one magnetic run in fifty ended in another state."}, "notes": ["The hull is built from a list of measured and predicted phases of these elements, in the same method. Most of those were relaxed by a learned potential and then loosely by DFT, which in a few left the potential's cell as it was.", "In our tests the cohesive energies of 22 transition metals missed by 0.4 eV per atom on average, and a compound carries its elements' errors in proportion.", "The states at the Fermi level are averaged over about 0.1 eV.", "A label such as La1 counts that element's sites, in the structure's order.", "The formation energy is relative to double hcp La, ferromagnetic fcc Co (lower in r²SCAN than its usual form) and tetragonal In.", "r²SCAN puts the magnetic metals Cr, Fe and Co too low in energy beside many of their compounds, so one that has been made can seem unstable, most of all where that element is among its competing phases. In our tests, the formation energies of CoSb, Co₂P, Zr₂Co, HfCo₂, FeGe, FeSi and Cr₃Si lay about 0.1 to 0.2 eV per atom above measured ones, but those of Pt's alloys with Cr or Fe (CrPt₃, FePt, FePt₃ and Fe₃Pt) lay about as far below."], "values": {"formation_energy_eV_per_atom": -0.274, "energy_above_hull_meV_per_atom": 63, "cohesive_energy_eV_per_atom": 4.06, "band_gap_eV": 0.0, "states_at_fermi_level_per_eV_per_atom": 0.81, "unenhanced_sommerfeld_coefficient_mJ_per_K2_per_mol_of_atoms": 1.92, "density_g_per_cm3": 6.79, "volume_Å3_per_atom": 28.86, "magnetic_order": "none", "dimensions_of_bonding": 3, "is_polar": true, "nearest_neighbours_Å": {"La–Co": 2.23, "Co–In": 2.62}, "neighbours": {"La1": "2 Co at 2.45 and 2.89 Å (63° apart), 3 In (1 at 3.32, 1 at 3.57 and 1 at 3.64 Å) and 7 La at 3.45 to 3.82 Å", "La2": "1 Co at 2.23 Å, 4 In at 3.41 to 3.97 Å and 8 La at 3.49 to 4.14 Å [1 more Co at 3.91 Å]", "La3": "3 Co (1 at 2.94, 1 at 3.19 and 1 at 3.30 Å), 3 In (1 at 3.34, 1 at 3.46 and 1 at 3.87 Å) and 7 La at 3.45 to 4.02 Å", "La4": "1 Co at 2.60 Å, 3 In (1 at 3.28, 1 at 3.44 and 1 at 3.52 Å) and 8 La at 3.53 to 3.97 Å [distorted anticuboctahedron]", "La5": "3 Co (1 at 2.84, 1 at 3.07 and 1 at 3.39 Å), 7 La at 3.49 to 3.92 Å and 3 In (1 at 3.63, 1 at 3.71 and 1 at 3.87 Å)", "La6": "1 Co at 2.88 Å, 3 In (1 at 3.39, 1 at 3.41 and 1 at 3.65 Å) and 9 La at 3.53 to 4.05 Å [1 more Co at 3.83 Å]", "Co1": "5 La (1 at 2.23 and 4 at 2.89 to 3.39 Å), 2 In at 2.62 and 2.69 Å and 1 Co at 2.80 Å", "Co2": "6 La at 2.45 to 3.30 Å, 1 In at 2.76 Å and 1 Co at 2.80 Å", "In1": "1 Co at 2.69 Å and 8 La at 3.39 to 3.65 Å", "In2": "2 Co at 2.62 and 2.76 Å (63° apart) and 6 La at 3.28 to 3.56 Å"}, "lowest_mixture_of_other_formulas": [{"formula": "La8CoIn3", "space_group": "P6_3mc", "share_of_atoms": 0.8, "formation_energy_eV_per_atom": -0.41, "structure_is_by_analogy": true}, {"formula": "LaCo3", "space_group": "R-3m", "share_of_atoms": 0.133, "formation_energy_eV_per_atom": -0.036, "structure_is_from": "Alexandria"}, {"formula": "LaCo", "space_group": "P6_3/mmc", "share_of_atoms": 0.067, "formation_energy_eV_per_atom": -0.07, "structure_is_from": "our own calculations"}], "energy_above_that_mixture_meV_per_atom": 63}, "structure": {"cell": {"a": 6.133, "b": 7.069, "c": 7.379, "alpha": 82.68, "beta": 88.86, "gamma": 65.55}, "sites": [["La", "1a", 0, 0, 0], ["La", "1a", 0.0219, 0.5172, 0.3117], ["La", "1a", 0.4128, 0.152, 0.7777], ["La", "1a", 0.5047, 0.6327, 0.5725], ["La", "1a", 0.5446, 0.512, 0.0663], ["La", "1a", 0.9251, 0.0685, 0.4803], ["Co", "1a", 0.0913, 0.3559, 0.063], ["Co", "1a", 0.825, 0.317, 0.7769], ["In", "1a", 0.4671, 0.0431, 0.2498], ["In", "1a", 0.9776, 0.6342, 0.7704]], "relaxed_in": "r²SCAN", "before_relaxation": {"source": "a calculated one from the Alexandria database", "space_group": "P1", "cell": {"a": 6.133, "b": 7.039, "c": 7.399, "alpha": 83.33, "beta": 88.35, "gamma": 65.41}, "sites": [["La", "1a", 0, 0, 0], ["La", "1a", 0.022, 0.5308, 0.3111], ["La", "1a", 0.403, 0.1631, 0.765], ["La", "1a", 0.4838, 0.6477, 0.5593], ["La", "1a", 0.5507, 0.5171, 0.0568], ["La", "1a", 0.9145, 0.0855, 0.4749], ["Co", "1a", 0.0967, 0.3601, 0.0446], ["Co", "1a", 0.8161, 0.3256, 0.762], ["In", "1a", 0.4632, 0.0515, 0.2431], ["In", "1a", 0.9601, 0.6496, 0.7595]]}}, "notes_on_the_results": {"notes": ["DFT reaches this structure both by itself and after a learned potential has taken the relaxation's first steps. No distortion of lower symmetry was looked for, except any that an order of spins or orbitals brings, so the crystal may be unstable against one.", "Another structure of this formula, one built by analogy with a form of La₃CoTl, in space group P6_3/mmc, lies 62 meV per atom below the crystal. That structure has a formation energy of −0.337 eV per atom and 28.4 Å³ per atom, and is listed with 10 atoms in its primitive cell. On its own mesh of k-points, that structure's gap is zero in r²SCAN.", "No lower state came from starting with parallel or opposed spins. The relaxation ended with a net 0.07 μB in its cell of 10 atoms, which counts as only a trace, so the final run had no spin."]}, "run_times": {"relaxation_and_ground_state": ["The learned potential PET-OMat, first guess at the structure, which DFT may not use (10 atoms): 6 s on 4 vCPUs (AMD EPYC).", "r²SCAN single point, 2 runs (10 atoms, 48 k-points, spin-polarised): 4.0 to 6.2 min each on 4 vCPUs (Intel Xeon).", "r²SCAN single point, 19 runs: from 25 s (10 atoms, 180 k-points, light settings) to 14 min (20 atoms, 84 k-points, spin-polarised, light settings) on 16 vCPUs (Intel Xeon), summing to 63 min.", "r²SCAN relaxation, 2 runs (10 atoms): 48 s (60 k-points, 7 steps) and 7.5 min (144 k-points, spin-polarised, 10 steps) on 16 vCPUs (Intel Xeon).", "r²SCAN single point with band energies (10 atoms, 180 k-points, bands at 454 k-points): 78 s on 16 vCPUs (Intel Xeon).", "Together these used 20 vCPU-hours."]}}